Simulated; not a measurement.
{"formula": "BaV3O8", "space_group": "P-1", "property": "surface energy and band edges", "of": {"face": "(0 0 1)", "termination": "half a plane of Ba, with O at 0.41 Å beneath it as cut"}, "method": {"name": "r²SCAN+U (U = 1 eV on V) on a slab", "program": "dft"}, "notes": ["The cut leaves half of one plane on each side, and a face that ends in a whole plane can have very different values.", "The cut breaks 27.2 Ba–O (2.91 to 3.17 Å) bonds per nm², for the two new faces together.", "In the slab, the orbitals that have a U started from the crystal's own filling. The free atoms were slightly shaken. The outer ions' other fillings weren't searched, and one may lie lower.", "The slab is bare and stoichiometric. A learned potential (PET-OMat) chose its cut and starting positions, from which r²SCAN+U relaxed it, with its middle held.", "The remaining notes are on the crystal's structure and ground state.", "r²SCAN+U can choose the wrong magnetic order, or give one to a crystal that really has none.", "A U can give moments to a compound with one d electron that really has none, as it does the metal SrVO₃, and VO₂, whose ions really pair.", "With a U, an order of the d orbitals can distort a crystal far more than it really does."], "caution": "Some of these results are doubtful; see the notes after them.", "values": {"surface_energy_J_per_m2": null, "ionisation_energy_eV": null, "electron_affinity_eV": null}, "structure": {"cell": {"a": 5.028, "b": 5.046, "c": 7.808, "alpha": 89.72, "beta": 71.23, "gamma": 60.32}, "sites": [["Ba", "1a", 0, 0, 0], ["V", "1g", 0, 0.5, 0.5], ["V", "2i", 0.4769, 0.7651, 0.2842], ["O", "2i", 0.1216, 0.758, 0.3437], ["O", "2i", 0.2156, 0.5245, 0.6477], ["O", "2i", 0.3642, 0.3169, 0.9441], ["O", "2i", 0.4076, 0.1292, 0.3394]], "relaxed_in": "r²SCAN+U (U = 1 eV on V)", "starting_structure": "a calculated one from the Alexandria database", "slab": {"atoms": 48, "thickness_A": 14.5, "surface_cell": {"a": 5.05, "b": 8.74, "gamma": 89.6}}}, "ground_state": {"method": "r²SCAN+U", "program": "dft", "energy_above_hull_meV_per_atom": 54, "magnetic_order": "ferromagnetic", "kind_of_order_is_decided_in_this_method": false}, "notes_on_the_results": {"notes": ["The slab, or the cell that it's set against, may not have kept the crystal's state of spins and orbitals. So its figures are unreliable, and none is given as a value.", "The remaining notes are on the crystal's structure and ground state.", "The crystal's relaxation began in space group R-3 with 12 atoms in the primitive cell, and didn't keep that symmetry.", "The crystal lies 54 meV per atom above another structure of this formula, one from the Materials Project in space group P2_1/m.", "The magnetic order is undecided, since the lowest states are too close to rank with confidence."], "on_the_method": {"known_error": "None applies, since it gives no value."}}, "run_times": {"this_property": ["The learned potential PET-OMat, first guess at the structure, which DFT may not use (12 atoms): 16 s on 4 vCPUs (AMD EPYC).", "The learned potential PET-OMat, screening and relaxations of candidate slabs, 3 runs (at most 96 atoms): from 2.5 min (1 face) to 12 min (17 faces) on 16 vCPUs (AMD EPYC), summing to 18 min.", "r²SCAN+U relaxation in a fixed cell, 9 runs (spin-polarised): from 26 s (12 atoms, 96 k-points, 7 steps) to 5.6 min (72 atoms, 6 k-points, cell with vacuum, 15 steps) on 16 vCPUs (AMD EPYC), summing to 21 min.", "r²SCAN+U single point, 13 runs (spin-polarised): from 8 s (12 atoms, 96 k-points) to 2.5 min (72 atoms, 18 k-points, cell with vacuum) on 16 vCPUs (AMD EPYC), summing to 10 min.", "r²SCAN+U single point with band energies, 2 runs (72 atoms, bands at 22 k-points, spin-polarised, cell with vacuum): 3.0 min (12 k-points) and 3.8 min (18 k-points) on 16 vCPUs (AMD EPYC).", "r²SCAN+U single point with band energies (12 atoms, 48 k-points, bands at 1 k-point, spin-polarised): 14 s on 4 vCPUs (AMD EPYC).", "HSE06 single point with band energies (12 atoms, 48 k-points, bands at 3 k-points, spin-polarised): 35 s on 16 vCPUs (AMD EPYC).", "HSE06 single point, 2 runs (48 atoms, spin-polarised, cell with vacuum): 60 min (6 k-points) and 3.6 h (8 k-points) on 16 vCPUs (AMD EPYC).", "Together these used 89 vCPU-hours.", "These runs were for 4 cuts of its faces together."]}}